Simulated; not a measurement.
{"formula": "TlHg2InF8", "space_group": "P-1", "property": "Bader charges", "method": {"name": "r²SCAN, with Bader's analysis of the density", "program": "our DFT code", "known_error": "In our tests on over 100 crystals, our DFT code's and VASP's mean charges of an element differed by 0.01 e in the median, and by about 0.3 e at most, in perchlorates, where our DFT code's match a calculation with all the electrons."}, "notes": ["Sites are numbered by element in the order of the structure's list, and are given only where an element's atoms differ by 0.05 e or more.", "A Bader charge is not an oxidation state: in a salt it's usually smaller, and in an alloy it also counts how the atoms share the space.", "Our own script averages the atoms' charges, and gives any maximum of the density on a bond between two like atoms of a non-metal or metalloid to those atoms.", "The values leave out spin–orbit coupling.", "The remaining notes are on the crystal's structure and ground state.", "Without spin–orbit coupling, the gap in r²SCAN of a halide of Tl or Pb is typically about 10% too narrow."], "values": {"mean_charges_e": {"Tl": 0.94, "Hg": 1.33, "In": 2.19, "F": -0.72}, "charges_of_unlike_sites_e": {"F1": -0.75, "F2": -0.75, "F3": -0.7, "F4": -0.69}, "mean_basin_volumes_Å3": {"Tl": 27.1, "Hg": 20.1, "In": 11.4, "F": 14.6}}, "structure": {"cell": {"a": 4.665, "b": 5.481, "c": 7.744, "alpha": 96.78, "beta": 92.45, "gamma": 91.22}, "sites": [["Tl", "1a", 0, 0, 0], ["Hg", "2i", 0.4598, 0.4733, 0.7528], ["In", "1b", 0, 0, 0.5], ["F", "2i", 0.0947, 0.7426, 0.2885], ["F", "2i", 0.1329, 0.7803, 0.6829], ["F", "2i", 0.3791, 0.2318, 0.5144], ["F", "2i", 0.4839, 0.2673, 0.0221]], "relaxed_in": "r²SCAN", "starting_structure": "a calculated one from the Alexandria database"}, "ground_state": {"method": "r²SCAN", "program": "our DFT code", "energy_above_hull_meV_per_atom": 60, "magnetic_order": "none"}, "run_times": {"this_property": ["Our DFT code, r²SCAN single point with Bader charges (12 atoms, 210 k-points): 15 s on 16 vCPUs (Intel Xeon)."]}}